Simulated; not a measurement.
{"formula": "P2Se5", "space_group": "P2_1/c", "property": "the gap in a hybrid whose exact exchange follows the crystal's screening at every distance", "method": {"name": "a range-separated dielectric-dependent hybrid, starting from the crystal as relaxed in r²SCAN+rVV10", "program": "dft", "run_in": "DD-RSH-CAM with spin–orbit coupling", "in_general": "DD-RSH-CAM (Chen et al., 2018, Phys. Rev. Materials 2, 073803) has full exact exchange at short range, and at long range a share 1/ε∞, by r²SCAN. Elements beyond Ni bring spin–orbit coupling, except beside some lanthanides. Zero-point motion is omitted. On 37 semiconductors without O or Cu, at measured cells, its mean error was 0.16 eV, and plain HSE06's 0.22. Many oxides' gaps are 0.5 to 1 eV too wide. The DFT code gives the permittivity, the screening and the levels. Our own scripts fit the range, and find the band edges, taking levels between the k-mesh's points from a like hybrid of shorter range."}, "structure": {"cell": {"a": 6.954, "b": 20.427, "c": 5.768, "beta": 113.88}, "sites": [["P", "4e", 0.2228, 0.0475, 0.2989], ["P", "4e", 0.2289, 0.1661, 0.7131], ["Se", "4e", 0.0563, 0.692, 0.1417], ["Se", "4e", 0.0667, 0.6058, 0.432], ["Se", "4e", 0.2303, 0.055, 0.693], ["Se", "4e", 0.4906, 0.6916, 0.872], ["Se", "4e", 0.4885, 0.6053, 0.157]], "relaxed_in": "r²SCAN+rVV10", "starting_structure": "a measured one from the Crystallography Open Database"}, "values": {"band_gap_by_DD-RSH-CAM_in_eV": 2.28, "excess_of_the_least_direct_gap_over_the_band_gap_by_DD-RSH-CAM_in_eV": 0.01, "electronic_permittivity_by_r²SCAN": 6.84, "inverse_range_of_the_screening_in_Å⁻¹": 1.19}, "notes_on_the_results": {"notes": ["The DFT code calculated the crystal as relaxed in r²SCAN+rVV10, with no atom moved, and made its orbitals self-consistent in the dielectric-dependent hybrid DD-RSH-CAM. Here its share of exact exchange falls from 100% at short range to 14.6% at long range, and the rest is PBE's. The share is half way down when two electrons are 0.40 Å apart.", "The share at long range is the inverse of the electronic permittivity, which by perturbation theory in r²SCAN is 6.84, the mean of the principal values 6.46, 6.97 and 7.09.", "The inverse range, μ = 1.19 Å⁻¹, is fitted to the screening, as calculated at 1710 wavevectors in the random-phase approximation on r²SCAN's bands.", "Band gap in DD-RSH-CAM, with spin–orbit coupling: 2.28 eV, indirect, from a point near k = (0.06, 0, −0.47) to a point near k = (0.07, 0, 0.42). At their nearest, the two edges' k-points lie 0.11 Å⁻¹ apart. The least direct gap is 2.29 eV, at a point near k = (0, 0, 0.45). Without the coupling the band gap is 2.29 eV. The change that the coupling makes was found on a coarser k-mesh. Here k is in the reciprocal axes of the conventional cell."]}, "run_times": {"this_calculation": ["r²SCAN DFPT permittivity and Born charges with their ground state (28 atoms, 48 k-points, further k-points of its own for the field's response): 2.8 min on 16 vCPUs (AMD EPYC).", "RPA@r²SCAN dielectric matrix at one q-point with its ground state (28 atoms, 3 k-points, 3,125 empty bands, 100 eV screening cutoff): 4.2 min on 16 vCPUs (AMD EPYC).", "DD-RSH-CAM single point, 2 runs (28 atoms): 88 s (9 k-points) and 4.5 min (12 k-points) on 32 vCPUs.", "DD-RSH-CAM's screened stand-in single point with band energies, 2 runs (28 atoms): 7.6 min (9 k-points, bands at 12 k-points) and 14 min (12 k-points, bands at 11 k-points) on 32 vCPUs.", "r²SCAN+SOC single point with band energies (28 atoms, 10 k-points, with a search for the band edges over many further k-points): 80 s on 16 vCPUs (Intel Xeon).", "DD-RSH-CAM+SOC single point (28 atoms, 9 k-points): 16 min on 32 vCPUs (AMD EPYC).", "DD-RSH-CAM's screened stand-in+SOC single point with band energies (28 atoms, 9 k-points, bands at 5 k-points): 2.7 h on 8 vCPUs (AMD EPYC).", "Together these used 47 vCPU-hours."]}}